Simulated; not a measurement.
{"formula": "Pd8Cu2Te", "space_group": "C2/m", "property": "orbital make-up of the electronic states", "method": {"name": "r²SCAN, with Löwdin's projections of the states", "program": "our DFT code", "known_error": "In our tests on 61 crystals, our DFT code and VASP agreed within 0.05 eV on a centre and 1 point on a share nine times in ten, but another choice of orbitals often changes a share by 10 to 60% of itself, and typically moves a centre by 0.1 eV, or by 0.3 for an early metal's d and 0.7 for a metal's p."}, "notes": ["Our DFT code projects the states on free atoms' orbitals, made orthogonal by Löwdin's method, and our own script averages over energy, so counts and shares are approximate.", "A shell's centre is the mean energy of the middle 80% of its filled states, over all its element's atoms, and its marks are the means around their 10% and 90% points. Its count includes its share of the bonds, so a formally empty shell has one too.", "Energies are from the Fermi level, and states are counted down to −12 eV, or −17 for Te 5s and Te 5p. A shell may have gaps between its marks, so its centre is a mean and needn't be a level. Weight in a distant band can pull a mark far out, and the centre too.", "Densities of states are of both spins, and are converged to about 5%, except beside narrow peaks and in dips. Those at the Fermi level are averaged over about 0.1 eV, so beside a steep edge they take in its tail.", "The rest of the states lies in shells that aren't named, such as most elements' outer s, or in no orbital, as between the atoms. Most metals' empty p shells aren't projected on, so their neighbours' counts and shares take in part of that weight.", "These states are calculated without spin–orbit coupling, which would split Te 5p."], "structure": {"cell": {"a": 13.86, "b": 4.061, "c": 6.031, "beta": 104.52}, "sites": [["Pd", "4i", 0.0977, 0, 0.4632], ["Pd", "4i", 0.1809, 0, 0.9211], ["Pd", "4i", 0.3488, 0, 0.7884], ["Pd", "4i", 0.4546, 0, 0.2673], ["Cu", "4i", 0.2751, 0, 0.3574], ["Te", "2a", 0, 0, 0]], "relaxed_in": "r²SCAN", "starting_structure": "a calculated one from the Alexandria database"}, "values": {"filled_shells": {"Pd 4d": {"electrons_per_atom": 9.4, "centre_eV": -2.57, "lower_mark_eV": -4.6, "upper_mark_eV": -0.6}, "Cu 3d": {"electrons_per_atom": 9.8, "centre_eV": -2.0, "lower_mark_eV": -3.6, "upper_mark_eV": -0.8}, "Te 5s": {"electrons_per_atom": 1.7, "centre_eV": -12.72, "lower_mark_eV": -13.5, "upper_mark_eV": -4.4}, "Te 5p": {"electrons_per_atom": 3.8, "centre_eV": -5.52, "lower_mark_eV": -6.8, "upper_mark_eV": -1.5}}, "states_at_the_fermi_level_per_eV_per_atom": 0.51, "mean_states_per_eV_per_atom_in_ranges_from_the_fermi_level": {"−1.5 to 0 eV": 1.77, "−0.3 to 0 eV": 0.97, "0 to 0.3 eV": 0.41, "0 to 1.5 eV": 0.36}, "shares_at_the_fermi_level_percent": {"Pd 4d": 70, "Te 5p": 8, "Cu 3d": 7, "Te 5s": 2, "the rest": 14}, "states_at_the_fermi_level_per_eV_per_atom_of_its_element": {"Pd 4d": 0.49, "Cu 3d": 0.19, "Te 5s": 0.1, "Te 5p": 0.45}}, "ground_state": {"method": "r²SCAN", "program": "our DFT code", "energy_above_hull_meV_per_atom": 23, "magnetic_order": "none"}, "notes_on_the_results": {"notes": ["Within 1.5 eV of the Fermi level the density of states, per eV and atom and averaged over about 0.1 eV, is highest (2.27) at −1.35 eV. Within 1.5 eV of the Fermi level it is lowest (0.31) at the upper end of that range."]}, "run_times": {"this_property": ["Our DFT code, r²SCAN single point with density of states (11 atoms, 486 k-points, 3,179-point k-mesh for the density of states): 74 s on 16 vCPUs (AMD EPYC)."]}}